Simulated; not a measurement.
{"fragment": "cyclo[CCH2CCHCHCHCHCH]", "formula": "C8H7", "face": "PtSi(011)", "about": "Part of a network of reactions for the thermal atomic layer deposition of PtSi on itself. The slab was cut from the crystal at rev-vdW-DF2's lattice (a = 5.657, b = 3.626, c = 5.967 Å), and is 8.2 Å thick, with its lowest 50% of atoms held and Si outermost. In rev-vdW-DF2 it had the lowest surface energy of 37 endings of 9 low-index faces that aren't polar, each in its smallest cell, at chemical potentials midway between those of the film's equilibria with its two neighbouring solids. In rev-vdW-DF2's tests of this slab with Cl, CO and an adatom, a finer k-mesh than the energies' moved an energy of adsorption by up to 0.02 eV (1.4%), and more held layers by 0.11 eV (9.7%), where the percentages are of those energies' mean size.", "method": "Plane-wave PAW DFT. rev-vdW-DF2 made the structures and vibrations, from starts that learned potentials proposed, and r²SCAN+rVV10, optB88-vdW and RPBE are single points on those structures. optB88-vdW is close kin to rev-vdW-DF2, so their agreement shows little, and RPBE has no dispersion, so it binds large fragments too weakly. A star marks what is adsorbed. Each fragment is alone in its cell on a clean face, where a film that grows is crowded and rough. Energies are electronic, with no zero-point energy unless they say so. The slab is Pt48Si48, with its lowest 48 atoms held, in a cell of 1.58 nm² by 27.5 Å, with a dipole correction. Its k-mesh is 2×2 shifted for structures and 2×2 shifted for energies, which are extrapolated from a Gaussian smearing of 0.2 eV. Each energy had a search for lower electronic states. rev-vdW-DF2's also tested for a magnet, and the other methods have spin only where it found one. Free molecules and solids were relaxed in rev-vdW-DF2 too, in cells and meshes of their own, and each method has one cutoff for them and the slab. Atoms count as bonded within 1.22 times the sum of their covalent radii plus 0.1 Å, and hollows of different stacking aren't told apart. Wavenumbers are with the slab held still, so by the reduced mass the stretch of a bond to one of its atoms is too low, by up to about half where that atom is much the lighter.", "search": "The learned potential PET-MAD relaxed 112 starts, which were made by docking it at random sites. It then tried 96 changes to the lowest. Another learned potential relaxed 144 more starts. DFT relaxed 2 of the proposed structures.", "known_errors": ["Against 9 binding energies of H, O and small molecules on Ru, Rh and Ir, derived from measurements, the mean absolute error was 0.33 eV (29% of the mean size) in rev-vdW-DF2, 0.49 (43%) in r²SCAN+rVV10, 0.33 (29%) in optB88-vdW and 0.29 (25%) in RPBE. In rev-vdW-DF2, all of them were too strong. RPBE's error is mostly that of NH₃ and two alkanes, which it binds too weakly or not at all. In rev-vdW-DF2, 7 differences between them of over 0.2 eV (0.61 on average) were 25% off, and 100% had the right sign. So rev-vdW-DF2 missed our pass mark (0.2 eV and 25%, with differences under 50% off and 85% right in sign). Trends between faces are barely tested. No measured case had a halogen, a precursor or a large ligand, or was on Mo or a compound.", "A random 75 early fragments were searched again, about three times as hard and from another seed. In rev-vdW-DF2 that found a state over 0.1 eV lower (3% of a mean formation energy) in 6 of them, by at most 0.8 eV. The larger ones among them had had about 50 to 65 starts on PET-MAD, where later ones have 112."], "first_starts_that_became_something_else_on_PET-MAD": {"[CH]1[CH][CH][C]2[CH2][C]2[CH][CH]1*": 36, "[C]1[CH][CH][CH][CH]2[CH][C]2[CH2]1*": 6, "[C]1[CH][CH]2[CH][CH][CH][C]2[CH2]1*": 4, "[CH]1[CH][CH][C]23[CH2][C]2[CH]3[CH]1*": 2, "others": 2}, "formation_energy_eV": {"reaction": "8 CH4(g) → cyclo[CCH2CCHCHCHCHCH]* + 12.5 H2(g)", "rev-vdW-DF2": 8.97, "r²SCAN+rVV10": 9.93, "optB88-vdW": 8.8, "RPBE": 10.86, "range": "2.06 eV, 21% of their mean size (1.13 eV without RPBE)", "signs": "agree"}, "in_rev-vdW-DF2": {"bonded": "C to 1 Si (×2)", "bonds_to_the_slab_Å": {"C1–Si(s)": [1.86], "C12–Si(s)": [1.88]}, "own_bonds_Å": {"C1–C2": 1.39, "C2–C4": 1.4, "C4–C6": 1.42, "C6–C8": 1.39, "C8–C10": 1.43, "C10–C12": 1.37, "C1–C13": 1.51, "C12–C13": 1.52}, "bader_charge_e": -1.19, "bader_charges_e": {"C1": -0.71, "C2": -0.0, "C4": -0.01, "C6": -0.01, "C8": -0.01, "C10": -0.0, "C12": -0.69, "C13": 0.04}, "work_function_eV": {"clean": 5.07, "with_it": 4.43}, "largest_move_of_a_slab_atom_Å": 0.12, "structure_Å": "C1 0.00 0.00 1.71; C2 -1.10 -0.24 2.53; H3 -1.74 -1.09 2.24; C4 -1.50 0.43 3.68; H5 -2.26 -0.11 4.27; C6 -1.22 1.72 4.22; H7 -1.68 1.86 5.20; C8 -0.68 2.89 3.70; H9 -0.87 3.77 4.32; C10 -0.04 3.19 2.46; H11 -0.16 4.22 2.11; C12 0.72 2.36 1.69; C13 1.08 0.96 2.16; H14 2.05 0.66 1.75; H15 1.14 0.96 3.26; Si(s) 0.06 -0.60 -0.05; Si(s) 1.23 2.71 -0.08"}, "run_times": ["a search for a fragment's poses with the learned potential PET-MAD (111 atoms): 929 s on 16 vCPUs (AMD EPYC).", "relaxations with a learned potential, and not DFT (111 atoms): 20 s on one shared H100.", "rev-vdW-DF2 relaxation of a slab, 3 runs (96 to 111 atoms): 43 to 682 s each on 16 vCPUs (AMD EPYC, Intel Xeon).", "rev-vdW-DF2 single point on a slab, with a search for lower electronic states, 3 runs (96 to 111 atoms): 36 to 1,984 s each on 16 vCPUs (AMD EPYC, Intel Xeon).", "r²SCAN+rVV10 single point on a slab, with a search for lower electronic states, 2 runs (96 to 111 atoms): 139 to 178 s each on 16 vCPUs (AMD EPYC).", "optB88-vdW single point on a slab, with a search for lower electronic states, 2 runs (96 to 111 atoms): 39 to 65 s each on 16 vCPUs (AMD EPYC, Intel Xeon).", "RPBE single point on a slab, with a search for lower electronic states, 2 runs (96 to 111 atoms): 25 to 38 s each on 16 vCPUs (AMD EPYC).", "rev-vdW-DF2 force constants of an adsorbate by finite differences in the DFT code, 3 runs (111 atoms): 931 to 2,892 s each on 16 vCPUs (AMD EPYC, Intel Xeon)."]}